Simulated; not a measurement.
{"formula": "CaAgP", "space_group": "P4/nmm", "property": "orbital make-up of the electronic states", "method": {"name": "r²SCAN, with Löwdin's projections of the states", "program": "our DFT code", "known_error": "In our tests on 61 crystals, our DFT code and VASP agreed within 0.05 eV on a centre and 1 point on a share nine times in ten, but another choice of orbitals often changes a share by 10 to 60% of itself, and typically moves a centre by 0.1 eV, or by 0.3 for an early metal's d and 0.7 for a metal's p."}, "notes": ["Our DFT code projects the states on free atoms' orbitals, made orthogonal by Löwdin's method, and our own script averages over energy, so counts and shares are approximate.", "A shell's centre is the mean energy of the middle 80% of its filled states, over all its element's atoms, and its marks are the means around their 10% and 90% points. Its count includes its share of the bonds, so a formally empty shell has one too.", "Energies are from the valence-band top, and states are counted down to −12 eV, or −17 for P 3p. A shell may have gaps between its marks, so its centre is a mean and needn't be a level. Weight in a distant band can pull a mark far out, and the centre too.", "The shares of the highest filled and the lowest empty state are means over any states that are degenerate with them. Those within 0.3 eV can differ, since a flatter band nearby can outweigh that state.", "The rest of the states lies in shells that aren't named, such as most elements' outer s, or in no orbital, as between the atoms. Most metals' empty p shells aren't projected on, so their neighbours' counts and shares take in part of that weight.", "The empty d shell of Ca is projected on for the shares, and not for the counts.", "The d shell of Ca is wide enough to take in part of the neighbours' states, so its weight in the filled states can be too high."], "structure": {"origin_choice": 2, "cell": {"a": 4.159, "c": 7.108}, "sites": [["Ca", "2c", 0.25, 0.25, 0.3336], ["Ag", "2a", 0.75, 0.25, 0], ["P", "2c", 0.25, 0.25, 0.7468]], "relaxed_in": "r²SCAN", "starting_structure": "a calculated one from the Alexandria database"}, "values": {"filled_shells": {"Ag 4d": {"electrons_per_atom": 9.9, "centre_eV": -5.13, "lower_mark_eV": -6.0, "upper_mark_eV": -3.5}, "P 3p": {"electrons_per_atom": 4.7, "centre_eV": -2.67, "lower_mark_eV": -5.4, "upper_mark_eV": -1.1}}, "shares_within_0.3_eV_of_the_valence_band_top_percent": {"P 3p": 79, "Ag 4d": 11, "Ca 3d": 8, "the rest": 3}, "shares_within_0.3_eV_of_the_conduction_band_bottom_percent": {"Ca 3d": 69, "P 3p": 6, "Ag 4d": 3, "the rest": 22}, "shares_of_the_highest_filled_state_percent": {"P 3p": 83, "Ag 4d": 12, "Ca 3d": 4, "the rest": 1}, "shares_of_the_lowest_empty_state_percent": {"Ca 3d": 69, "P 3p": 6, "Ag 4d": 4, "the rest": 21}}, "ground_state": {"method": "r²SCAN", "program": "our DFT code", "energy_above_hull_meV_per_atom": 62, "magnetic_order": "none"}, "notes_on_the_results": {"notes": ["The remaining notes are on the crystal's structure and ground state.", "The crystal lies 62 meV per atom above another structure of this formula, a measured one (COD 7209300) in space group P-62m.", "At its size, the gap in r²SCAN is typically 20 to 40% too narrow, by our tests, and can be under half the real one."]}, "run_times": {"this_property": ["Our DFT code, r²SCAN single point with density of states, 2 runs (6 atoms, 196 k-points, 1,352-point k-mesh for the density of states): 14 to 32 s each on 4 vCPUs (Intel Xeon).", "Of these, the runs added for the analysis of the shells (methods run: r²SCAN) used 56 vCPU-seconds.", "Of these, the runs added for the analysis of the band edges (methods run: r²SCAN) used 2.1 vCPU-minutes.", "A calculation may also rest on runs that weren't added for it."]}}